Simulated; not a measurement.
{"formula": "Na3WF8", "space_group": "C2/c", "property": "magnetic ground state among collinear orders", "method": {"name": "r²SCAN+U (U = 3 eV on W)", "program": "dft", "known_error": "On oxides and halides with a U in our tests, it told rightly whether a magnet has a net moment or is an antiferromagnet in 158 of 184, missed measured ordered moments by 0.3 μB on average, and gave an order to 10 of 11 that really have none. Its competing phases and elements may have used any of our builds. Put on one zero, their energies agreed within 0.13 meV per atom in nine of ten, but about one magnetic run in fifty ended in another state."}, "notes": ["The moments are spins alone, and a site's is that within a sphere whose radius is about 0.4 of its atom's shortest bond. That holds only a third to three quarters of a 4d or 5d ion's spin.", "The values with spin–orbit coupling rest on a further run, with no atom moved and the spins started along c. All the others leave it out.", "The gap in r²SCAN+U may be too narrow, but a U on Mo or W can also open a gap in a crystal that is really a metal.", "The magnetic orders were compared without spin–orbit coupling, which is strong on W, and can change which is lowest.", "A U can give moments to a compound with one d electron that really has none, as it does the metal SrVO₃, and VO₂, whose ions really pair."], "caution": "Some of these results are doubtful; see the notes after them.", "values": {"magnetic_order": "ferromagnetic", "kind_of_order_is_decided_in_this_method": false, "net_moment_μB_per_formula_unit": 1.0, "magnetisation_T": 0.08, "site_moments_μB": {"W": 0.5}, "with_spin_orbit": {"sizes_of_spin_moments_μB": {"W": 0.5}, "net_spin_moment_μB_per_formula_unit": 0.99}, "without_it_on_the_same_k_points": {"sizes_of_spin_moments_μB": {"W": 0.5}, "net_spin_moment_μB_per_formula_unit": 1.0}, "list_of_orders": [{"order": "spins opposed in all of the W–W pairs at 5.30 Å, all at 5.65 Å and half at 5.89 Å", "energy_meV_per_magnetic_atom": -0.2}, {"order": "spins opposed in all of the W–W pairs at 5.30 Å, half at 5.65 Å and none at 5.89 Å", "energy_meV_per_magnetic_atom": -0.2}, {"order": "spins opposed in none of the W–W pairs at 5.30 Å, all at 5.65 Å and none at 5.89 Å", "energy_meV_per_magnetic_atom": -0.1}, {"order": "spins opposed in all of the W–W pairs at 5.30 Å, half at 5.65 Å and all at 5.89 Å", "energy_meV_per_magnetic_atom": -0.1}, {"order": "parallel spins", "energy_meV_per_magnetic_atom": 0}]}, "structure": {"cell": {"a": 11.446, "b": 5.3, "c": 11.13, "beta": 120.48}, "sites": [["Na", "4c", 0.25, 0.25, 0], ["Na", "8f", 0.1341, 0.243, 0.6004], ["W", "4e", 0, 0.3166, 0.25], ["F", "8f", 0.0591, 0.4696, 0.9202], ["F", "8f", 0.0641, 0.1323, 0.1397], ["F", "8f", 0.1568, 0.112, 0.3905], ["F", "8f", 0.1662, 0.4889, 0.7846]], "relaxed_in": "r²SCAN+U (U = 3 eV on W)", "starting_structure": "a guess, made by putting other elements into another crystal's structure, and relaxing or resizing it with learned potentials"}, "ground_state": {"method": "r²SCAN+U", "program": "dft", "energy_above_hull_meV_per_atom": 0}, "notes_on_the_results": {"notes": ["By their coarse meshes of k-points, the list's energies can be several meV off.", "The lowest orders that were compared lie within 1 meV per magnetic atom of each other, so in this method the crystal would order only below about 10 K, if at all, unless other pairs of spins couple more strongly.", "The magnetic order is undecided, since the lowest states are too close to rank with confidence. One of them has opposed spins and no net moment, and the values are for another.", "This is the lowest state found from 11 collinear starts. The list's distances and energies, per W, are from rougher runs with fewer k-points, on the structure relaxed from parallel spins. The differences below zero are too small for those runs to tell, and the lowest had no final run. The gap depends on the order: in r²SCAN+U and on the same k-points, another state, with opposed spins and no net moment, has a gap that is 0.09 eV wider. The list leaves out further states, from −0.1 up.", "The electrons with a U may settle in several states, and this is the lowest that a search found in this cell."]}}